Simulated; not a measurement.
{"formula": "Cr2Mn5N2", "space_group": "C2/m", "property": "magnetic ground state among collinear orders", "method": {"name": "r²SCAN", "program": "dft", "known_error": "On metals of V to Ni other than oxides and halides in our tests, it told rightly whether a magnet has a net moment or is an antiferromagnet in 82 of 96, made strong magnets' net moments 14% too large on average, and gave moments to 13 of 22 that have no magnetic order. Its competing phases and elements may have used any of our builds. Put on one zero, their energies agreed within 0.13 meV per atom in nine of ten, but about one magnetic run in fifty ended in another state."}, "notes": ["The moments are spins alone, and a site's is that within a sphere whose radius is about 0.4 of its atom's shortest bond.", "A label such as Mn1 counts that element's sites, in the structure's order.", "Plain r²SCAN's moments in the antiferromagnetic metals that we tested were about right where the measured ones are large, but 1 to 2 μB too high where those are about 2 μB or less. Plain r²SCAN also gives moments, small or large, to many metals that have no magnetic order.", "r²SCAN's large moments on Mn made several metals' volumes over 5% too large in our tests."], "caution": "Some of these results are doubtful; see the notes after them.", "values": {"magnetic_order": "antiferromagnetic", "kind_of_order_is_decided_in_this_method": false, "net_moment_μB_per_formula_unit": 0.0, "site_moments_μB": {"Cr": [2.41, -2.41], "Mn1": [2.98, -2.98], "Mn2": [3.32, -3.32], "Mn3": [3.29, -3.29]}, "list_of_orders": [{"order": "the ground state's order (spins opposed in all of the Cr–Cr pairs at 2.63 Å, all of the Cr–Mn2 pairs at 2.65 Å, none of the Mn1–Mn2 pairs at 2.71 Å, all of the Cr–Mn1 pairs at 3.85 Å, none of the Mn3–Mn3 pairs at 4.09 Å and none of the Mn2–Mn3 pairs at 4.22 Å)", "energy_meV_per_magnetic_atom": -440}, {"order": "Cr opposed to Mn (spins opposed in none of the Cr–Cr pairs at 2.63 Å, all of the Cr–Mn2 pairs at 2.65 Å, none of the Mn1–Mn2 pairs at 2.71 Å, all of the Cr–Mn1 pairs at 3.85 Å, none of the Mn3–Mn3 pairs at 4.09 Å and none of the Mn2–Mn3 pairs at 4.22 Å)", "energy_meV_per_magnetic_atom": -394}, {"order": "spins opposed in all of the Cr–Cr pairs at 2.63 Å, all of the Cr–Mn2 pairs at 2.65 Å, all of the Mn1–Mn2 pairs at 2.71 Å, none of the Cr–Mn1 pairs at 3.85 Å, none of the Mn3–Mn3 pairs at 4.09 Å and none of the Mn2–Mn3 pairs at 4.22 Å", "energy_meV_per_magnetic_atom": -390}, {"order": "spins opposed in all of the Cr–Cr pairs at 2.63 Å, half of the Cr–Mn2 pairs at 2.65 Å, all of the Mn1–Mn2 pairs at 2.71 Å, all of the Cr–Mn1 pairs at 3.85 Å, all of the Mn3–Mn3 pairs at 4.09 Å and all of the Mn2–Mn3 pairs at 4.22 Å", "energy_meV_per_magnetic_atom": -162}, {"order": "parallel spins (1.7 μB on Cr)", "energy_meV_per_magnetic_atom": 0}]}, "structure": {"cell": {"a": 8.601, "b": 4.09, "c": 6.459, "beta": 103}, "sites": [["Cr", "4i", 0.443, 0, 0.2933], ["Mn", "2a", 0, 0, 0], ["Mn", "4i", 0.1359, 0, 0.4218], ["Mn", "4i", 0.2799, 0, 0.8393], ["N", "4i", 0.2203, 0, 0.1503]], "relaxed_in": "r²SCAN", "starting_structure": "a calculated one from the Alexandria database"}, "ground_state": {"method": "r²SCAN", "program": "dft", "energy_above_hull_meV_per_atom": 76}, "notes_on_the_results": {"notes": ["By their coarse meshes of k-points, the list's energies can be several meV off.", "The magnetic order is undecided, since the lowest states are too close to rank with confidence. One of them has a net moment of 11.5 μB per formula unit, and the values are for another. Spins are opposed in all of the Cr–Cr pairs at 2.63 Å and in all of the Cr–Mn2 pairs at 2.65 Å. The pairs that N bridges at over 140° are Cr–N–Mn at 3.85 Å (178°), all opposed; and Mn–N–Mn at 4.09 Å (176°) and 4.22 Å (173°), all parallel.", "This is the lowest state found from 71 collinear starts. The list's distances and energies, per Cr or Mn atom, are from rougher runs with fewer k-points, on one structure close to the final one. With the two compared states relaxed and with the full k-points, this state lies 0.9 meV per Cr or Mn atom below the state that parallel spins led to. Some spins of a parallel start turned over by themselves, so there is no relaxed parallel state to compare with. The list leaves out further states, from −373 up."]}}